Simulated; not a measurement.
{"formula": "Ag5SbSe5", "space_group": "C2/m", "property": "electric field gradients and quadrupole couplings", "method": {"name": "r²SCAN", "program": "dft", "known_error": "In our tests on 74 crystals, 83 quadrupole couplings of various elements lay typically 10% from the measured ones, and within 25% four times in five, though small ones can be far off."}, "notes": ["The gradients are for atoms at rest. Vzz is the tensor's principal value of largest size. A coupling is the size of eQVzz/h, for the isotope's tabulated quadrupole moment Q (Stone, IAEA, INDC(NDS)-0833, 2021). A site's number counts its element's sites in the structure's order.", "Spin–orbit coupling is left out, which can move the gradients at and beside Sb. In our tests it moved some heavy elements' by next to nothing, and Bi's in Bi₂Se₃ by over half."], "caution": "Some of these results are doubtful; see the notes after them.", "structure": {"cell": {"a": 12.441, "b": 5.449, "c": 7.794, "beta": 107.81}, "sites": [["Ag", "2a", 0, 0, 0], ["Ag", "4i", 0.335, 0, 0.6751], ["Ag", "4i", 0.3459, 0, 0.1581], ["Sb", "2c", 0, 0, 0.5], ["Se", "2d", 0, 0.5, 0.5], ["Se", "4i", 0.1555, 0, 0.3084], ["Se", "4i", 0.1705, 0, 0.8376]], "relaxed_in": "r²SCAN", "starting_structure": "a calculated one from the Alexandria database"}, "values": {"sites": {"Ag1": {"Vzz_1e21_V_per_m2": 12.0, "asymmetry": 0.75}, "Ag2": {"Vzz_1e21_V_per_m2": 6.76, "asymmetry": 0.2}, "Ag3": {"Vzz_1e21_V_per_m2": 7.45, "asymmetry": 0.34}, "Sb": {"Vzz_1e21_V_per_m2": 4.84, "asymmetry": 0.85, "Vzz_axis": "along b (towards a neighbouring Se)", "isotope": "121Sb", "quadrupole_coupling_size_MHz": 63.6, "highest_NQR_line_MHz": 17.2}, "Se1": {"Vzz_1e21_V_per_m2": 19.2, "asymmetry": 0.57}, "Se2": {"Vzz_1e21_V_per_m2": -4.71, "asymmetry": 0.38}, "Se3": {"Vzz_1e21_V_per_m2": 7.12, "asymmetry": 0.76}}}, "ground_state": {"method": "r²SCAN", "program": "dft", "energy_above_hull_meV_per_atom": 59, "magnetic_order": "none"}, "notes_on_the_results": {"notes": ["At Sb, a coarser mesh of k-points changes the gradient by 13%.", "By Löwdin's projections, Sb's p orbital along the axis of Vzz holds 0.80 electrons, and the two across it 0.85 each on average. These counts move charge from anions to cations, so they compare only between sites with like neighbours, and to about 0.03 electron. In our tests an imbalance of under 0.2 electron followed the gradient poorly.", "At Ag1, Ag2, Ag3, Se1, Se2 and Se3, a coarser mesh of k-points may change the gradient by up to a quarter, or by 0.04 × 10²¹ V/m² where it is small.", "Where the asymmetry is near 1, Vzz's sign and axis say little."]}, "run_times": {"this_property": ["r²SCAN single point with electric field gradients, 2 runs (11 atoms): 16 s (405 k-points) and 40 s (864 k-points) on 16 vCPUs (AMD EPYC).", "r²SCAN single point (11 atoms, 405 k-points): 24 s on 16 vCPUs (AMD EPYC).", "Together these used 21 vCPU-minutes."]}}